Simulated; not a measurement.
{"formula": "Cr2Pt9Sb", "space_group": "P4/mmm", "property": "relaxed structure and formation energy", "method": {"name": "r²SCAN", "program": "our DFT code", "known_error": "On magnetic metals in our tests, it missed measured formation enthalpies by 0.08 eV per atom and volumes by 2% on average. Its competing phases and elements may have used any of our builds. Put on one zero, their energies agreed within 0.13 meV per atom in nine of ten, but about one magnetic run in fifty ended in another state."}, "notes": ["A learned potential took the relaxation's first steps, and DFT finished it. No distortion of lower symmetry was looked for, except any that an order of spins or orbitals brings, so the crystal may be unstable against one.", "The values with spin–orbit coupling rest on a further run, with no atom moved and the spins started along c. All the others leave it out. In our tests on six compounds, our DFT code and VASP differed by 0.01 eV per atom on average in the coupling's effect on the formation energy.", "The hull is built from a list of measured and predicted phases of these elements, in the same method. Most of those were relaxed by a learned potential and then loosely by DFT, which in a few left the potential's cell as it was.", "In our tests the cohesive energies of 22 transition metals missed by 0.4 eV per atom on average, and a compound carries its elements' errors in proportion.", "The states at the Fermi level are averaged over about 0.1 eV.", "A label such as Pt1 counts that element's sites, in the structure's order.", "Our list of phases has no other structure of this formula, so none was compared.", "r²SCAN puts the magnetic metals Cr, Fe and Co too low in energy beside many of their compounds, so one that has been made can seem unstable, most of all where that element is among its competing phases. In our tests, the formation energies of CoSb, Co₂P, Zr₂Co, HfCo₂, FeGe, FeSi and Cr₃Si lay about 0.1 to 0.2 eV per atom above measured ones, but those of Pt's alloys with Cr or Fe (CrPt₃, FePt, FePt₃ and Fe₃Pt) lay about as far below.", "r²SCAN can give a metal moments that are too large, or that the real one lacks, and can choose the wrong order."], "caution": "Some of these results are doubtful; see the notes after them.", "structure": {"cell": {"a": 3.944, "c": 11.897}, "sites": [["Cr", "2g", 0, 0, 0.3421], ["Pt", "1c", 0.5, 0.5, 0], ["Pt", "2e", 0, 0.5, 0.5], ["Pt", "2h", 0.5, 0.5, 0.3377], ["Pt", "4i", 0, 0.5, 0.1763], ["Sb", "1a", 0, 0, 0]], "relaxed_in": "r²SCAN", "before_relaxation": {"source": "a calculated one from the Alexandria database", "space_group": "P4/mmm", "cell": {"a": 3.963, "c": 12}, "sites": [["Cr", "2g", 0, 0, 0.3423], ["Pt", "1c", 0.5, 0.5, 0], ["Pt", "2e", 0, 0.5, 0.5], ["Pt", "2h", 0.5, 0.5, 0.3383], ["Pt", "4i", 0, 0.5, 0.1776], ["Sb", "1a", 0, 0, 0]]}}, "values": {"formation_energy_eV_per_atom": -0.277, "energy_above_hull_meV_per_atom": 36, "cohesive_energy_eV_per_atom": 5.33, "band_gap_eV": 0.0, "states_at_fermi_level_per_eV_per_atom": 1.0, "unenhanced_sommerfeld_coefficient_mJ_per_K2_per_mol_of_atoms": 2.35, "density_g_per_cm3": 17.78, "volume_Å3_per_atom": 15.42, "magnetic_order": "ferromagnetic", "kind_of_order_is_decided_in_this_method": false, "net_moment_μB_per_formula_unit": 6.56, "formation_energy_with_spin_orbit_eV_per_atom": -0.256, "band_gap_with_spin_orbit_eV": 0.0, "states_at_fermi_level_with_spin_orbit_per_eV_per_atom": 0.88, "dimensions_of_bonding": 3, "is_polar": false, "nearest_neighbours_Å": {"Cr–Pt": 2.72, "Pt–Pt": 2.75, "Pt–Sb": 2.79}, "neighbours": {"Cr": "12 Pt (4 at 2.72 and 8 at 2.79 Å) [cuboctahedron]", "Pt1": "4 Sb at 2.79 Å and 8 Pt at 2.88 Å [cuboctahedron]", "Pt2": "4 Cr at 2.72 Å and 8 Pt (4 at 2.76 and 4 at 2.79 Å) [cuboctahedron]", "Pt3": "8 Pt (4 at 2.75 and 4 at 2.76 Å) and 4 Cr at 2.79 Å [cuboctahedron]", "Pt4": "8 Pt (2 at 2.75, 4 at 2.79 and 2 at 2.88 Å), 2 Cr at 2.79 Å and 2 Sb at 2.88 Å [cuboctahedron]", "Sb": "12 Pt (4 at 2.79 and 8 at 2.88 Å) [cuboctahedron]"}, "shortest_distances_of_other_pairs_Å": {"Cr–Cr": 3.76, "Sb–Sb": 3.94}, "lowest_mixture_of_other_formulas": [{"formula": "CrPt3", "space_group": "Pm-3m", "share_of_atoms": 0.583, "formation_energy_eV_per_atom": -0.334, "structure_is_from": "the Materials Project"}, {"formula": "Pt5Sb2", "space_group": "Cmcm", "share_of_atoms": 0.292, "formation_energy_eV_per_atom": -0.302, "structure_is_by_analogy": true}, {"formula": "CrPt5", "space_group": "Cmmm", "share_of_atoms": 0.125, "formation_energy_eV_per_atom": -0.239, "structure_is_from": "Alexandria"}], "energy_above_that_mixture_meV_per_atom": 36}, "notes_on_the_results": {"notes": ["The formation energy is relative to antiferromagnetic bcc Cr, fcc Pt and rhombohedral Sb.", "The magnetic order is undecided, since the lowest states are too close to rank with confidence."]}, "run_times": {"relaxation_and_ground_state": ["The learned potential PET-OMat, first guess at the structure, which DFT may not use (12 atoms): 20 s on 4 vCPUs (AMD EPYC).", "Our DFT code, r²SCAN single point, 3 runs (12 atoms, spin-polarised): from 13 s (50 k-points) to 39 s (256 k-points, light settings) on 4 vCPUs (Intel Xeon), summing to 77 s.", "Our DFT code, r²SCAN single point, 15 runs (spin-polarised): from 12 s (24 atoms, 128 k-points, light settings) to 1.9 min (48 atoms, 162 k-points) on 16 vCPUs, summing to 7.4 min.", "Our DFT code, r²SCAN relaxation, 2 runs (spin-polarised, 5 steps): 15 s (12 atoms, 196 k-points) and 1.8 min (48 atoms, 60 k-points) on 16 vCPUs.", "Our DFT code, r²SCAN single point with band energies (12 atoms, 648 k-points, bands at 126 k-points, spin-polarised): 31 s on 16 vCPUs (Intel Xeon).", "Our DFT code, r²SCAN single point with density of states (12 atoms, 128 k-points, 1,024-point k-mesh for the density of states, spin-polarised): 14 s on 16 vCPUs (AMD EPYC).", "Our DFT code, r²SCAN+SOC single point with density of states (12 atoms, 128 k-points, 1,024-point k-mesh for the density of states): 37 s on 16 vCPUs (AMD EPYC).", "Together these used 3.0 vCPU-hours."]}}